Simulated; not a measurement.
{"what": "The least recoil energy that knocks N off a surface, as in sputtering and in the ion step of plasma atomic layer etching", "surface": "β-Si₃N₄(0001) with 6.0 F and 6.0 NH per nm²", "kick": "It's given to the N atom, along the outward normal.", "series": "Other records change the material, its ending, the modifier, its coverage, the kicked atoms or the angle.", "method": "Born–Oppenheimer molecular dynamics in plane-wave PAW DFT, with r²SCAN in VASP, a cutoff of 400 eV and no dipole correction. It has Γ alone, Gaussian smearing of 0.08 eV, whose free energy it follows, and the PAW files F, H, N and Si.", "search": "The kicked atoms are given one common velocity, and the rest start still, at 0 K. Velocity Verlet moves them on VASP's forces, with no thermostat and a time step that keeps each move under about 0.1 Å. As bonds stretch, the electrons are solved again from spin-polarised starts, and a lower state is taken. A trial near the threshold then goes back to about where that state became the lower. The energy that it still gains is added to the outward motion of the kicked atoms and their ligands. A trial ends once the leading atom has turned back, or has come clear, with whatever it carries, by 2.5 Å more than the covalent radii's sum and at least 4 Å, or by 0.8 Å less once it's over the whole slab and pulled by under 0.2 eV/Å. One that does neither in 1.6 ps or 700 steps, or that nears the slab's next image, counts as not leaving. One that is clear counts as leaving if it has energy to spare. That is its kinetic energy along the normal, less the binding that remains and the numerical drift of the total energy, of which a hot molecule, or one with atoms that weren't kicked, is charged only its rise's share. The binding comes from the slab and the fragment calculated apart, each neutral and as it stands. Kicks are tried until one that takes it off and one that doesn't lie within 6%. That assumes that a stronger kick never does less, which can fail where the atom runs into others or can take them with it. Where that seemed likely, a weaker kick was tried too.", "limits": "This is one site and one direction, and counts only the first flight. What leaves is taken to be neutral, and the electrons stay in their lowest state that was found. Their total spin is free to change, which a real flight may be too quick for, and would then cost more. There are no vibrations, which would spread the threshold, and no spin–orbit coupling, which would lower it for a heavy open-shell atom. It isn't the ion energy at which sputtering begins, since an ion passes on only part of its energy, and that has to be turned outwards.", "check_against_measurements": "Three thresholds in r²SCAN were checked against electron-beam damage. A threshold's largest part is the energy to free an atom, which was checked by 24 elements' cohesive energies, without zero-point or spin–orbit terms. In r²SCAN those are a mean of 0.36 eV (6%) off, and the differences between elements 0.51 eV (25%), of which 94% have the right sign. The three thresholds meet the marks that were set beforehand, and those differences miss theirs, of 20%. Neither check has a surface of this sort, so it's unchecked.", "slab": "F₉H₂₇N₆₀Si₄₅, over 150 Å². The slab was cut from the bulk crystal, with five atomic planes. Its lowest layers are held at the bulk's places, and their cut bonds are capped with H. Its top was annealed with the learned potential PET-MAD-S 1.6, and r²SCAN+rVV10 then chose among several forms. The crystal's own narrow channels run straight through the slab, to its held back. Its lowest empty level lies at its back. Its lattice is r²SCAN+rVV10's, from our DFT code. Its free atoms were relaxed in r²SCAN in VASP, to a largest force of 0.04 eV/Å.", "threshold_in_r²SCAN": {"eV": 13.7, "between_eV": [13.32, 14.05], "found": "as the middle of those two kicks, to within 2.7%", "the_N_leaves_just_above_it_as": "N", "ratio_to_the_frozen_removal_energy": 1.17}, "the_kicked_atoms": {"about": "In r²SCAN, before the kick. Bonds are judged by distance, up to 1.25 times the covalent radii's sum, but none is counted between a compound's cations, and only one for an H on a non-metal. Bader's charges scatter by about 0.1 e between like atoms.", "kicked_mass_Da": 14.0, "depth_of_the_N_under_the_highest_atom_Å": 1.13, "bonds_to_the_rest_Å": {"N–Si": [1.71, 1.71, 1.72]}, "Bader_charges_e": {"the_kicked_N": -2.3, "mean_of_the_atoms_that_hold_it": {"Si": 3.13}}, "the_slab's_gap_on_these_k_points_eV": 4.95}, "frozen_removal_energy": {"about": "The energy to take the kicked atoms far away with every atom frozen, theirs and the slab's, as single points on the r²SCAN structure. The slab and the free atoms are each neutral, and each the lowest that a few starting spins led to. The other methods start from r²SCAN's electronic states, and only rVV10 has long-range dispersion. Nothing relaxes, so it's more than a desorption energy.", "eV": {"r²SCAN": 11.65, "r²SCAN+rVV10": 11.74, "PBEsol": 11.85, "RPBE": 10.91, "HSE06": 11.72}, "the_methods": "agree that it costs energy", "spread_eV": 0.94, "spread_%_of_r²SCAN's": 8.1, "moments_in_r²SCAN_μB": {"free N": 3, "the slab that is left": 1.0}}, "trials_in_r²SCAN": [{"kick_eV": 13.32, "outcome": "the N turned back", "after_fs": 61, "steps_calculated": 53, "highest_rise_Å": 2.42, "gained_by_changes_of_spin_state_eV": 0.15, "drift_of_the_total_energy_%_of_the_kick": 0.4}, {"kick_eV": 14.05, "outcome": "N leaves", "after_fs": 65, "steps_calculated": 59, "highest_rise_Å": 3.4, "kinetic_energy_along_the_normal_eV": 0.38, "binding_that_remains_eV": 0.1, "spare_eV": 0.22, "gained_by_changes_of_spin_state_eV": 0.1, "drift_of_the_total_energy_%_of_the_kick": 0.4}, {"kick_eV": 16.61, "outcome": "N leaves", "after_fs": 38, "steps_calculated": 45, "highest_rise_Å": 3.56, "kinetic_energy_along_the_normal_eV": 3.62, "binding_that_remains_eV": 0.09, "spare_eV": 3.49, "gained_by_changes_of_spin_state_eV": 0.04, "drift_of_the_total_energy_%_of_the_kick": 0.3}], "least_energy_of_a_particle_that_could_give_the_kick": {"about": "By the kinematics of one elastic head-on collision, from the r²SCAN threshold. They hold only for one direct hit from behind the atom, as by an electron that has crossed a thin foil, and aren't thresholds for a plasma's ions.", "an_ion_eV": {"He": 19.8, "Ne": 14.1, "Ar": 17.8, "Kr": 27.9, "Xe": 39.3}, "an_electron_keV": 81.0}, "tests_of_the_method": {"The frozen removal energy in r²SCAN on a shifted 2×2 mesh": {"eV": 11.65, "difference_eV": 0.0, "difference_%": 0.0}}, "structure": {"about": "In Å, with atoms counted from 0.", "cell": [[13.158, 0.0, 0.0], [-6.579, 11.395, 0.0], [0.0, 0.0, 22.3]], "symbols": ["Si", "Si", "Si", "Si", "Si", "Si", "Si", "Si", "Si", "N", "N", "N", "N", "N", "N", "N", "N", "N", "N", "N", "N", "Si", "Si", "Si", "Si", "Si", "Si", "Si", "Si", "Si", "N", "N", "N", "N", "N", "N", "N", "N", "N", "N", "N", "N", "Si", "Si", "Si", "Si", "Si", "Si", "Si", "Si", "Si", "N", "N", "N", "N", "N", "N", "N", "N", "N", "N", "N", "N", "Si", "Si", "Si", "Si", "Si", "Si", "Si", "Si", "Si", "N", "N", "N", "N", "N", "N", "N", "N", "N", "N", "N", "N", "Si", "Si", "Si", "Si", "Si", "Si", "Si", "Si", "Si", "N", "N", "N", "N", "N", "N", "N", "N", "N", "N", "N", "N", "H", "H", "H", "H", "H", "H", "H", "H", "H", "H", "H", "H", "H", "H", "H", "H", "H", "H", "H", "H", "H", "H", "H", "H", "H", "H", "H", "F", "F", "F", "F", "F", "F", "F", "F", "F"], "positions": [[1.52, 2.207, 3.197], [1.52, 9.804, 3.197], [8.099, 6.006, 3.197], [3.908, 4.011, 3.197], [10.487, 0.212, 3.197], [-2.672, 7.809, 3.197], [1.152, 5.177, 3.197], [7.731, 1.378, 3.197], [7.731, 8.975, 3.197], [2.193, 3.798, 3.197], [8.772, 0.0, 3.197], [-4.386, 7.597, 3.197], [-0.203, 9.989, 3.197], [6.376, 6.19, 3.197], [-0.203, 2.392, 3.197], [4.609, 2.426, 3.197], [4.609, 10.023, 3.197], [-1.97, 6.225, 3.197], [-4.406, 10.375, 3.197], [2.173, 6.577, 3.197], [8.752, 2.779, 3.197], [5.059, 1.591, 4.649], [5.059, 9.188, 4.649], [-1.52, 5.39, 4.649], [-3.908, 11.183, 4.649], [2.672, 7.384, 4.649], [9.251, 3.586, 4.649], [-1.152, 10.017, 4.649], [5.427, 6.218, 4.649], [-1.152, 2.42, 4.649], [4.386, 0.0, 4.649], [4.386, 7.597, 4.649], [-2.193, 3.798, 4.649], [0.203, 5.205, 4.649], [6.782, 1.406, 4.649], [6.782, 9.003, 4.649], [1.97, 1.372, 4.649], [1.97, 8.969, 4.649], [8.549, 5.171, 4.649], [4.406, 4.818, 4.649], [10.985, 1.02, 4.649], [-2.173, 8.617, 4.649], [1.51, 2.211, 6.091], [1.51, 9.808, 6.09], [8.089, 6.01, 6.09], [3.909, 4.0, 6.091], [10.489, 0.202, 6.091], [-2.669, 7.799, 6.09], [1.159, 5.184, 6.09], [7.739, 1.386, 6.09], [7.739, 8.983, 6.091], [2.193, 3.798, 6.103], [8.772, 0.0, 6.103], [-4.386, 7.597, 6.103], [-0.219, 9.982, 6.104], [6.36, 6.183, 6.105], [-0.219, 2.385, 6.105], [4.623, 2.416, 6.105], [4.623, 10.013, 6.104], [-1.956, 6.215, 6.104], [-4.404, 10.393, 6.105], [2.174, 6.594, 6.104], [8.753, 2.796, 6.104], [5.077, 1.589, 7.57], [5.076, 9.185, 7.57], [-1.503, 5.387, 7.57], [-3.914, 11.199, 7.57], [2.664, 7.4, 7.57], [9.243, 3.602, 7.57], [-1.162, 10.003, 7.57], [5.417, 6.204, 7.57], [-1.162, 2.406, 7.57], [4.386, 0.0, 7.677], [4.386, 7.597, 7.677], [-2.193, 3.798, 7.676], [0.214, 5.17, 7.536], [6.793, 1.371, 7.536], [6.793, 8.968, 7.536], [1.995, 1.399, 7.536], [1.995, 8.996, 7.536], [8.574, 5.198, 7.536], [4.37, 4.827, 7.536], [10.949, 1.028, 7.536], [-2.209, 8.625, 7.536], [1.546, 2.218, 8.98], [1.546, 9.815, 8.98], [8.124, 6.017, 8.98], [3.885, 4.028, 8.98], [10.465, 0.229, 8.98], [-2.694, 7.826, 8.98], [1.149, 5.149, 8.979], [7.728, 1.351, 8.979], [7.728, 8.948, 8.979], [2.193, 3.798, 9.135], [8.773, 0.0, 9.135], [-4.386, 7.597, 9.135], [-0.141, 9.947, 8.944], [6.438, 6.149, 8.944], [-0.141, 2.35, 8.944], [4.615, 2.501, 8.944], [4.615, 10.098, 8.944], [-1.965, 6.299, 8.944], [-4.475, 10.343, 8.944], [2.105, 6.545, 8.944], [8.684, 2.746, 8.944], [4.546, 1.866, 2.36], [4.546, 9.463, 2.36], [-2.033, 5.664, 2.36], [-3.89, 10.602, 2.359], [2.69, 6.803, 2.359], [9.268, 3.005, 2.359], [-0.657, 10.323, 2.36], [5.922, 6.525, 2.36], [-0.657, 2.727, 2.36], [1.971, 1.461, 2.0], [1.971, 9.058, 2.0], [8.55, 5.26, 2.0], [4.328, 4.775, 2.0], [10.907, 0.976, 2.0], [-2.251, 8.573, 2.0], [0.28, 5.159, 2.0], [6.859, 1.361, 2.0], [6.859, 8.958, 2.0], [4.643, 1.978, 9.814], [4.64, 9.573, 9.814], [-1.939, 5.775, 9.814], [-4.035, 10.629, 9.814], [2.547, 6.829, 9.813], [9.124, 3.032, 9.814], [-0.609, 10.185, 9.814], [5.971, 6.391, 9.813], [-0.608, 2.59, 9.813], [2.047, 1.398, 10.263], [2.047, 8.996, 10.263], [8.625, 5.197, 10.263], [4.343, 4.872, 10.263], [10.923, 1.074, 10.263], [-2.236, 8.67, 10.263], [0.192, 5.122, 10.264], [6.771, 1.324, 10.264], [6.771, 8.922, 10.264]], "held_atoms": [0, 1, 2, 3, 4, 5, 6, 7, 8, 9, 10, 11, 12, 13, 14, 15, 16, 17, 18, 19, 20, 21, 22, 23, 24, 25, 26, 27, 28, 29, 30, 31, 32, 33, 34, 35, 36, 37, 38, 39, 40, 41, 105, 106, 107, 108, 109, 110, 111, 112, 113, 114, 115, 116, 117, 118, 119, 120, 121, 122], "kicked_atoms": [93], "direction_of_the_kick": [0, 0, 1], "moves_of_over_0.2_Å_by_the_end_of_the_trial_at_14.05_eV": {"Si 84": [-0.09, -0.06, 0.23], "Si 87": [0.06, 0.19, 0.17], "N 93": [-0.1, -0.2, 3.4], "N 99": [-0.25, 0.06, 0.12], "H 123": [-0.17, 0.07, 0.12], "H 130": [0.11, 0.2, -0.04], "F 132": [0.02, -0.22, 0.09], "F 135": [0.33, 0.13, 0.12]}}, "run_times": ["r²SCAN relaxation in VASP (141 atoms): 1,030 s on 32 vCPUs (AMD EPYC).", "single point in VASP (r²SCAN), 6 runs (140 to 141 atoms): 100 to 848 s each on 32 vCPUs (AMD EPYC, Intel Xeon).", "single points of a free atom or molecule in VASP, in several spin states (r²SCAN) (1 atoms): 18 s on 16 vCPUs (AMD EPYC).", "a leg of a r²SCAN trajectory in VASP, 4 runs (141 atoms): 1,302 to 4,662 s each on 32 vCPUs (AMD EPYC, Intel Xeon).", "single points in VASP (r²SCAN, r²SCAN+rVV10, PBEsol, RPBE), 2 runs (140 to 141 atoms): 120 to 398 s each on 32 vCPUs (AMD EPYC, Intel Xeon).", "single points of a free atom or molecule in VASP, in several spin states (r²SCAN, r²SCAN+rVV10, PBEsol, RPBE) (1 atoms): 28 s on 16 vCPUs (AMD EPYC).", "r²SCAN single point in VASP, with Bader's charges by critic2 (141 atoms): 157 s on 32 vCPUs (AMD EPYC).", "single points in VASP (r²SCAN, HSE06), 2 runs (140 to 141 atoms): 842 to 1,275 s each on 32 vCPUs (AMD EPYC, Intel Xeon).", "single points of a free atom or molecule in VASP, in several spin states (r²SCAN, HSE06) (1 atoms): 52 s on 16 vCPUs (AMD EPYC)."]}